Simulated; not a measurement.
{"material": "amorphous SrTiO₃", "defect": "interstitial Na", "method": "These results are calculated by density functional theory, in the hybrid HSE06 unless a key names another functional. The film is modelled by 6 periodic cells, with no surface, which were chosen from 8 for a low energy and a wide gap. First the learned potential PET-MAD-S 1.6 quenched them from the melt at about 60 K/ps, with springs to keep hot anions from pairing. r²SCAN then aged each by keeping whichever of over 100 local disturbances lowered it, and r²SCAN+rVV10 relaxed it to zero stress. Plain r²SCAN then relaxed its atoms once more. Each site is a random hollow of a cell. The film only relaxes about the defect, and isn't melted or annealed with it, so an impurity that was there during growth may be bonded otherwise. The search can move the defect by a bond or more, and to another place at each charge. Our plane-wave PAW DFT code relaxed each charge at fixed volume and spin, first in r²SCAN (500 eV) from distorted starts and from the neighbouring charges' structures, and then in HSE06 (450 eV) from the best of those, at Γ. Spin–orbit coupling and zero-point motion are left out. Charged cells have Kumagai and Oba's correction, and vertical levels that of Gake et al., both in our own code, with the film's dielectric constants from perturbation theory in r²SCAN, at Γ in one to three of its cells.", "known_error": "In our tests, mostly on vacancies, H and main-group guests in oxides and nitrides, a site's thermodynamic level in HSE06 moved by 0.05 eV in VASP at the same structures (root mean square), by 0.2 in a cell four times as large, and by 0.2 with 60% more starts, which moved a mean of six sites by 0.1. Most hardly moved, and a few by 1 eV or more. Those starts moved HSE06's vertical levels by 0.4 eV, and formation energies in both HSE06 and r²SCAN by 0.2, apart from two sites in Si₃N₄. Where we compared them, HSE06's gaps of such cells lay from about 1.5 eV under measured ones (SiO₂ and AlN) to about 1 over (Nb₂O₅), so whether a level near an edge is in a real film's gap isn't settled.", "check_against_measurements": "In HSE06, eleven vertical levels in amorphous oxides were 0.9 eV from measured absorption, photoemission and detrapping energies (root mean square), which misses our bar of 0.6, though an absorption also has the attraction that these leave out. The error in a change was 1.2 eV, against 2.1 for predicting none. HSE06's thermodynamic levels in two silicate glasses failed against redox potentials in melts: under 80% of pairs were in order, and changes were worse than predicting none. A melt compensates each charge and these cells don't, and the errors follow the defect's charge, by about 1 eV for each unit.", "definitions": "A level is the Fermi level at which two relaxed charges are equal in energy, whatever barrier lies between them. A vertical level keeps the atoms of its first charge, and has no attraction between electron and hole. Each method's edges are its own highest filled and lowest empty levels of the same cell with nothing added. They can be tail states, and they and the film's own traps can lie on the miscoordinated atoms that a fast quench leaves. U is the level at which a charge gains an electron less that at which it loses one. It is given only at sites where every carrier is on or beside the defect, and the spin on the Na changes in both steps with no bond between anions made or broken, so its mean needn't be the difference of the mean levels. A carrier counts as spread if under about half of it lies in a sphere of 15 atoms' volume. So small a cell can't hold a shallow, hydrogen-like state. A state with no unpaired electron is spin-restricted. Each method has its own state of each charge, which is the lowest that it found, except that one with a spread carrier has to be 0.7 eV lower to count, and one with a carrier trapped elsewhere 0.5 eV. Charges that weren't tried can be lower, as the film itself can trap further carriers. A bond is any contact within 0.45 Å of the covalent radii's sum that no third atom bridges at over 80°. Formation energies have the Fermi level at the method's own valence edge, and exchange atoms with bcc Na. They leave out what the glass itself gained, where undoing the defect shows a gain. If the Na held all the change, its formal valence would be the charge. An atom's spin or share is that in its Voronoi cell.", "charges_tried": ["+1", "0"], "site": "6 of 6", "place_angstrom": [1.07, 6.05, 2.0], "the_host_cells_atoms_by_number_of_bonds_in_r2scan": {"O": {"3": 15, "4": 42, "5": 6}, "Sr": {"6": 11, "7": 8, "8": 1, "9": 1}, "Ti": {"4": 4, "5": 14, "6": 3}}, "structure_before_relaxing_made_from_the_r2scan_host": {"lattice_angstrom": [[11.464, -0.147, -0.447], [-0.154, 11.948, -0.421], [-0.447, -0.413, 11.428]], "positions_angstrom": {"O1": [4.31, 3.38, 9.36], "O2": [9.69, 2.87, 1.45], "O3": [8.08, 9.52, 4.26], "O4": [0.43, 6.87, 7.25], "O5": [6.58, 5.36, 3.87], "O6": [7.07, 0.87, 1.46], "O7": [7.52, 3.92, 6.36], "O8": [5.19, -0.93, 2.92], "O9": [7.19, 2.65, 3.82], "O10": [8.88, 6.12, 5.21], "O11": [7.05, 2.69, 9.05], "O12": [3.0, 1.27, 5.42], "O13": [4.78, 1.73, 2.46], "O14": [0.93, 8.01, 1.34], "O15": [8.18, -0.38, 10.66], "O16": [4.66, 0.26, 7.65], "O17": [10.14, 4.43, 7.77], "O18": [1.79, -0.39, 3.72], "O19": [7.83, 6.13, 10.12], "O20": [3.42, 10.36, 5.35], "O21": [0.75, 3.83, 2.87], "O22": [0.67, 9.39, 8.2], "O23": [5.13, 7.46, 9.71], "O24": [3.5, 4.39, 2.93], "O25": [7.54, 9.97, 1.96], "O26": [10.21, 2.98, 10.03], "O27": [7.76, 8.87, 10.9], "O28": [2.24, 0.09, 9.33], "O29": [3.18, 11.22, 0.6], "O30": [6.79, 10.86, 7.37], "O31": [3.06, 5.73, 0.04], "O32": [0.88, 8.82, 4.51], "O33": [1.3, 3.81, 8.76], "O34": [4.83, 3.07, 6.74], "O35": [3.97, 6.83, 6.81], "O36": [10.84, 1.75, 5.72], "O37": [5.46, 8.34, 3.36], "O38": [3.59, 8.27, 0.69], "O39": [1.95, 7.58, 9.74], "O40": [10.67, 0.25, 8.13], "O41": [9.93, 7.79, 8.66], "O42": [2.42, 6.94, 3.24], "O43": [9.62, 3.89, 3.94], "O44": [1.74, 13.85, 0.25], "O45": [2.19, 4.71, 5.31], "O46": [6.28, 3.77, 1.0], "O47": [10.16, 11.2, 3.99], "O48": [0.96, -0.41, 6.83], "O49": [0.28, 11.16, 10.4], "O50": [0.02, 6.1, 3.89], "O51": [5.96, 10.94, -0.27], "O52": [9.46, 11.41, 1.33], "O53": [9.42, 10.22, 6.47], "O54": [11.48, 5.94, 9.88], "O55": [5.78, 5.48, 8.02], "O56": [9.65, 5.66, 1.39], "O57": [6.95, 8.0, 7.32], "O58": [5.99, 10.86, 4.99], "O59": [8.29, 12.49, 5.51], "O60": [6.77, 7.04, 0.91], "O61": [4.46, 1.14, -0.2], "O62": [4.41, 9.28, 7.78], "O63": [10.13, 8.52, 2.48], "Sr64": [3.89, 3.49, 0.31], "Sr65": [10.22, 7.59, -0.14], "Sr66": [6.01, 0.56, 9.74], "Sr67": [2.36, 1.96, 3.14], "Sr68": [8.29, 5.99, 7.67], "Sr69": [3.59, 9.28, 10.15], "Sr70": [4.72, 6.38, 1.99], "Sr71": [8.01, 7.13, 2.96], "Sr72": [2.77, 2.01, 7.79], "Sr73": [3.09, 5.48, 8.91], "Sr74": [3.0, 9.61, 2.59], "Sr75": [2.31, 8.43, 6.42], "Sr76": [10.79, 1.31, -0.15], "Sr77": [4.66, 5.04, 5.36], "Sr78": [9.36, 1.48, 3.55], "Sr79": [5.55, 1.36, 5.23], "Sr80": [10.24, 8.23, 5.43], "Sr81": [8.5, 9.7, 8.68], "Sr82": [-0.11, 4.65, 6.13], "Sr83": [9.02, 2.29, 7.72], "Sr84": [8.36, 4.29, -0.25], "Ti85": [6.25, 9.88, 3.34], "Ti86": [-0.22, 4.34, 9.6], "Ti87": [1.97, 5.11, 3.6], "Ti88": [6.66, 7.31, 10.78], "Ti89": [2.22, 7.31, 0.08], "Ti90": [5.35, 7.49, 7.83], "Ti91": [0.61, 7.66, 3.21], "Ti92": [0.2, 7.6, 8.84], "Ti93": [10.5, 12.01, 5.73], "Ti94": [10.42, 4.31, 2.32], "Ti95": [2.57, 0.51, -0.16], "Ti96": [5.1, 0.06, 1.31], "Ti97": [4.94, 10.64, 6.63], "Ti98": [9.34, 10.14, 2.73], "Ti99": [2.25, -0.34, 5.41], "Ti100": [7.82, 10.8, 5.8], "Ti101": [5.7, 3.65, 8.21], "Ti102": [0.48, 11.2, 8.55], "Ti103": [7.86, 11.07, 0.25], "Ti104": [7.96, 4.55, 4.74], "Ti105": [6.44, 2.46, 2.19], "Na106": [1.07, 6.05, 2.0]}}, "gap_in_hse06_ev": 4.64, "gap_in_r2scan_ev": 3.29, "levels": [{"charges": "+1/0", "above_valence_edge_in_hse06_ev": 3.81, "below_conduction_edge_in_hse06_ev": 0.83, "above_valence_edge_in_r2scan_ev": 3.1, "notes_on_hse06": ["Here a carrier lies mainly on the film's atoms beyond the defect's first neighbours at charge 0, in a trap that the film has anyway or that the defect made."]}], "states_in_hse06": [{"charge": "+1", "unpaired_electrons": 0, "lowest_of_the_charges_tried_at_fermi_levels": "below 3.81 eV", "formation_energy_in_r2scan_ev": -3.35, "correction_included_in_hse06_ev": 0.2, "bonds_of_the_added_Na": "O at 2.23, O at 2.26, O at 2.34, O at 2.37 Å", "unpaired_electrons_tried_in_either_method": [0], "starts": {"HSE06": 1, "r²SCAN": 7}, "largest_force_ev_per_angstrom": 0.022, "relaxed_positions_of_atoms_that_moved_over_0.15_angstrom": {"O2": [9.85, 2.86, 1.48], "O22": [0.76, 9.45, 8.31], "O26": [10.47, 3.02, 10.09], "O31": [2.89, 5.64, 0.14], "O33": [1.28, 3.94, 8.59], "O44": [1.89, 14.02, 0.23], "O46": [6.52, 3.66, 0.99], "O49": [0.37, 11.29, 10.43], "Sr64": [4.22, 3.53, 0.3], "Ti95": [2.66, 0.66, -0.19], "Ti105": [6.57, 2.39, 2.21], "Na106": [1.12, 4.14, 0.65]}}, {"charge": "0", "unpaired_electrons": 1, "carriers": "some trapped elsewhere in the film", "lowest_of_the_charges_tried_at_fermi_levels": "above 3.81 eV", "formation_energy_in_r2scan_ev": -0.25, "bonds_of_the_added_Na": "O at 2.23, O at 2.25, O at 2.33, O at 2.38 Å", "atoms_with_most_spin": [{"atom": "Ti93", "spin": 0.81, "from_the_added_atom_angstrom": 6.7, "bonds": "O at 1.81, O at 2.02, O at 2.05, O at 2.15, O at 2.16, O at 2.36 Å"}], "unpaired_electrons_tried_in_either_method": [1], "starts": {"HSE06": 2, "r²SCAN": 15}, "largest_force_ev_per_angstrom": 0.015, "relaxed_positions_of_atoms_that_moved_over_0.15_angstrom": {"O2": [9.88, 2.84, 1.46], "O26": [10.47, 3.03, 10.1], "O28": [2.27, 0.31, 9.37], "O31": [2.9, 5.63, 0.14], "O33": [1.28, 3.95, 8.59], "O40": [10.67, 0.19, 8.33], "O44": [1.89, 14.03, 0.25], "O46": [6.53, 3.65, 0.98], "O48": [1.1, -0.36, 6.95], "O49": [0.45, 11.24, 10.46], "O52": [9.5, 11.29, 1.23], "Sr64": [4.23, 3.52, 0.31], "Sr76": [10.76, 1.14, -0.25], "Sr84": [8.52, 4.23, -0.29], "Ti95": [2.66, 0.65, -0.17], "Ti105": [6.59, 2.38, 2.2], "Na106": [1.12, 4.13, 0.65]}}]}